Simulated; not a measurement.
{"material": "Ge₀.₉₀₆₂₅Sn₀.₀₉₃₇₅/Si₀.₂₅Ge₀.₇₅ on Ge(110)", "family": "junctions of silicon, germanium and tin", "design": {"substrate": "Ge", "face": "110", "first": "Ge0.90625Sn0.09375", "second": "Si0.25Ge0.75"}, "junction": "Ge₀.₉₀₆₂₅Sn₀.₀₉₃₇₅/Si₀.₂₅Ge₀.₇₅ on Ge(110)", "substrate": "Ge", "face": "110", "method": "VASP. Each layer is strained to the substrate's lattice and relaxed in r²SCAN+rVV10. Its band edges are HSE06's, plus the shift that spin–orbit coupling gives the valence edge in r²SCAN. A superlattice of the two, relaxed in r²SCAN, lines them up. An alloy's conduction edge is the centre of its lowest unfolded valley. Its valence edge comes from the centre of its cell's three top levels, split again by the standard three-band formula, with its parents' calculated splitting under this strain and the cell's own strength of spin–orbit coupling.", "check_against_measurements": {"summary": "Against 19 measured junctions on (001), the barrier for holes missed by 0.10 eV on average, which passed narrowly. Most were measured by only one laboratory each, 17 have pure silicon as one side, and only three differ in tin, by up to 10%. The four barriers for electrons all join silicon to alloys with at most 35% germanium, so those in germanium-rich or tin alloys are unchecked, as are junctions of germanium with its tin alloys, the (110) face and the gaps.", "properties": {"barrier for holes": {"bar": "met", "least_change_taken_as_resolved": "0.2 eV"}, "barrier for electrons": {"bar": "missed, with only four measured junctions against the six needed, though those were 0.05 eV off on average", "least_change_taken_as_resolved": "0.2 eV"}}}, "limits": "The atoms are at rest and the interfaces abrupt. Each layer is taken as coherent and uniform, whether or not it could be grown so. This method's gaps are mostly too small, by up to about 0.3 eV in cubic III–V compounds, 0.5 in cubic II–VI ones and 0.9 in ZnO, so it can close a narrow gap that is really open. Against the centre of the top levels in cells of 256 atoms, in r²SCAN without spin–orbit coupling, an alloy's valence edge was mostly within 0.04 eV, but up to 0.12 too low in alloys of very unlike anions, whose highest, partly localised level lay up to 0.18 above it. The small cell also mixes the valleys, so the conduction edge can lie 0.3 eV above the cell's lowest level, and is then uncertain by about 0.1.", "definition": "A barrier is the step in energy that a carrier meets in passing from the first layer into the second, as the mean of the superlattice's two interfaces. For electrons it is the second layer's conduction edge less the first's, and for holes the first layer's valence edge less the second's.", "barriers_eV": {"HSE06": {"electrons": 0.115, "holes": 0.316}, "HSE06 with spin–orbit coupling": {"electrons": 0.115, "holes": 0.371}}, "alignment_as_calculated": "of type I, with both carriers in the first layer, though its smaller barrier is near enough to zero for the method's error to change the type", "first_layer": {"material": "Ge0.90625Sn0.09375", "cell": "one special quasirandom structure of 32 atoms", "unstrained_a_by_Vegards_law_A": 5.733, "mean_strain_in_plane_percent": -1.45, "strain_along_growth_axis_percent": 0.89, "mean_tensile_stress_in_plane_GPa": -2.6, "mean_bond_lengths_A": {"Ge–Ge": 2.444, "Ge–Sn": 2.567, "Sn–Sn": 2.69}, "band_gap_eV": {"HSE06": 0.47, "HSE06 with spin–orbit coupling": 0.364}, "HSE06_valleys_above_conduction_edge_eV": {"L": [0.26, 0.24, 0.0, 0.0], "Γ": [0.1], "Δ": [0.43, 0.42, 0.24], "X": [0.59, 0.55, 0.3]}, "splitting_of_top_two_valence_bands_from_its_parents_under_this_strain_eV": 0.105, "small_cells_own_highest_level_above_the_valence_edge_eV": 0.015, "structure_before_relaxing": {"cell_A": [[7.99, 0.0, 0.0], [0.0, 11.3, 0.0], [0.0, 0.0, 8.179]], "symbols": ["Ge", "Ge", "Ge", "Ge", "Ge", "Ge", "Ge", "Ge", "Ge", "Ge", "Ge", "Ge", "Ge", "Ge", "Sn", "Ge", "Ge", "Ge", "Ge", "Ge", "Ge", "Ge", "Ge", "Ge", "Ge", "Ge", "Ge", "Ge", "Ge", "Sn", "Ge", "Sn"], "positions_A": [[0.0, 0.0, 1.022], [0.0, 1.412, 3.067], [1.998, 2.825, 3.067], [1.998, 4.238, 1.022], [0.0, 0.0, 5.112], [0.0, 1.412, 7.157], [1.998, 2.825, 7.157], [1.998, 4.238, 5.112], [0.0, 5.65, 1.022], [0.0, 7.062, 3.067], [1.998, 8.475, 3.067], [1.998, 9.888, 1.022], [0.0, 5.65, 5.112], [0.0, 7.062, 7.157], [1.998, 8.475, 7.157], [1.998, 9.888, 5.112], [3.995, 0.0, 1.022], [3.995, 1.412, 3.067], [5.993, 2.825, 3.067], [5.993, 4.238, 1.022], [3.995, 0.0, 5.112], [3.995, 1.412, 7.157], [5.993, 2.825, 7.157], [5.993, 4.238, 5.112], [3.995, 5.65, 1.022], [3.995, 7.062, 3.067], [5.993, 8.475, 3.067], [5.993, 9.888, 1.022], [3.995, 5.65, 5.112], [3.995, 7.062, 7.157], [5.993, 8.475, 7.157], [5.993, 9.888, 5.112]]}, "structure_after_relaxing": {"cell_A": [[7.99, 0.0, 0.0], [0.0, 11.3, 0.0], [0.0, 0.0, 8.18]], "symbols": ["Ge", "Ge", "Ge", "Ge", "Ge", "Ge", "Ge", "Ge", "Ge", "Ge", "Ge", "Ge", "Ge", "Ge", "Sn", "Ge", "Ge", "Ge", "Ge", "Ge", "Ge", "Ge", "Ge", "Ge", "Ge", "Ge", "Ge", "Ge", "Ge", "Sn", "Ge", "Sn"], "positions_A": [[-0.011, 0.052, 1.056], [-0.003, 1.447, 3.054], [1.979, 2.831, 3.053], [1.979, 4.2, 1.04], [0.062, 0.13, 5.084], [0.015, 1.431, 7.173], [1.997, 2.856, 7.173], [1.98, 4.207, 5.094], [0.001, 5.613, 1.039], [0.013, 7.032, 3.051], [1.994, 8.491, 3.062], [1.988, 9.978, 1.124], [-0.017, 5.637, 5.098], [-0.053, 6.958, 7.177], [1.92, 8.58, 7.149], [1.984, 9.989, 4.999], [4.013, 0.032, 1.042], [3.997, 1.452, 3.054], [6.009, 2.815, 3.067], [6.007, 4.185, 1.054], [3.931, 0.109, 5.095], [3.978, 1.428, 7.172], [5.991, 2.833, 7.157], [6.006, 4.185, 5.08], [3.988, 5.536, 1.125], [3.977, 7.027, 3.045], [5.991, 8.402, 2.983], [6.012, 9.895, 1.048], [4.006, 5.562, 5.003], [4.058, 6.947, 7.169], [6.083, 8.476, 7.259], [6.006, 9.884, 5.104]]}}, "second_layer": {"material": "Si0.25Ge0.75", "cell": "one special quasirandom structure of 32 atoms", "unstrained_a_by_Vegards_law_A": 5.596, "mean_strain_in_plane_percent": 0.96, "strain_along_growth_axis_percent": -0.56, "mean_tensile_stress_in_plane_GPa": 2.0, "mean_bond_lengths_A": {"Ge–Ge": 2.453, "Si–Ge": 2.417, "Si–Si": 2.376}, "band_gap_eV": {"HSE06": 0.9, "HSE06 with spin–orbit coupling": 0.85}, "HSE06_valleys_above_conduction_edge_eV": {"L": [0.0, 0.0, 0.15, 0.18], "Δ": [0.06, 0.06, 0.09], "X": [0.2, 0.18, 0.15], "Γ": [0.53]}, "splitting_of_top_two_valence_bands_from_its_parents_under_this_strain_eV": 0.086, "small_cells_own_highest_level_above_the_valence_edge_eV": 0.014, "structure_before_relaxing": {"cell_A": [[7.99, 0.0, 0.0], [0.0, 11.3, 0.0], [0.0, 0.0, 7.868]], "symbols": ["Ge", "Ge", "Ge", "Ge", "Ge", "Ge", "Ge", "Si", "Si", "Ge", "Ge", "Ge", "Ge", "Ge", "Ge", "Ge", "Ge", "Ge", "Ge", "Ge", "Ge", "Ge", "Si", "Ge", "Si", "Si", "Ge", "Ge", "Si", "Ge", "Si", "Si"], "positions_A": [[0.0, 0.0, 0.984], [0.0, 1.412, 2.951], [1.998, 2.825, 2.951], [1.998, 4.238, 0.984], [0.0, 0.0, 4.918], [0.0, 1.412, 6.885], [1.998, 2.825, 6.885], [1.998, 4.238, 4.918], [0.0, 5.65, 0.984], [0.0, 7.062, 2.951], [1.998, 8.475, 2.951], [1.998, 9.888, 0.984], [0.0, 5.65, 4.918], [0.0, 7.062, 6.885], [1.998, 8.475, 6.885], [1.998, 9.888, 4.918], [3.995, 0.0, 0.984], [3.995, 1.412, 2.951], [5.993, 2.825, 2.951], [5.993, 4.238, 0.984], [3.995, 0.0, 4.918], [3.995, 1.412, 6.885], [5.993, 2.825, 6.885], [5.993, 4.238, 4.918], [3.995, 5.65, 0.984], [3.995, 7.062, 2.951], [5.993, 8.475, 2.951], [5.993, 9.888, 0.984], [3.995, 5.65, 4.918], [3.995, 7.062, 6.885], [5.993, 8.475, 6.885], [5.993, 9.888, 4.918]]}, "structure_after_relaxing": {"cell_A": [[7.99, 0.0, 0.0], [0.0, 11.3, 0.0], [0.0, 0.0, 7.869]], "symbols": ["Ge", "Ge", "Ge", "Ge", "Ge", "Ge", "Ge", "Si", "Si", "Ge", "Ge", "Ge", "Ge", "Ge", "Ge", "Ge", "Ge", "Ge", "Ge", "Ge", "Ge", "Ge", "Si", "Ge", "Si", "Si", "Ge", "Ge", "Si", "Ge", "Si", "Si"], "positions_A": [[-0.005, -0.004, 0.98], [-0.004, 1.424, 2.96], [2.003, 2.855, 2.977], [2.001, 4.302, 0.983], [-0.035, -0.034, 4.923], [-0.027, 1.453, 6.877], [2.007, 2.861, 6.86], [2.028, 4.275, 4.92], [-0.013, 5.653, 0.975], [-0.005, 7.039, 2.932], [2.028, 8.428, 2.947], [2.006, 9.887, 0.983], [0.02, 5.621, 4.926], [-0.028, 7.068, 6.903], [2.001, 8.451, 6.889], [2.002, 9.88, 4.919], [4.0, 0.001, 0.976], [4.0, 1.417, 2.956], [5.989, 2.838, 2.947], [5.988, 4.272, 0.96], [4.031, -0.028, 4.928], [4.024, 1.448, 6.882], [5.985, 2.846, 6.889], [5.962, 4.249, 4.94], [4.007, 5.673, 1.0], [4.0, 7.017, 2.957], [5.961, 8.443, 2.979], [5.984, 9.858, 0.962], [3.977, 5.645, 4.901], [4.022, 7.046, 6.878], [5.987, 8.467, 6.86], [5.988, 9.851, 4.94]]}}, "superlattice_before_relaxing": {"cell_A": [[7.99, 0.0, 0.0], [0.0, 11.3, 0.0], [0.0, 0.0, 32.099]], "symbols": ["Ge", "Ge", "Ge", "Ge", "Ge", "Ge", "Ge", "Ge", "Ge", "Ge", "Ge", "Ge", "Ge", "Ge", "Sn", "Ge", "Ge", "Ge", "Ge", "Ge", "Ge", "Ge", "Ge", "Ge", "Ge", "Ge", "Ge", "Ge", "Ge", "Sn", "Ge", "Sn", "Ge", "Ge", "Ge", "Ge", "Ge", "Ge", "Ge", "Ge", "Ge", "Ge", "Ge", "Ge", "Ge", "Ge", "Sn", "Ge", "Ge", "Ge", "Ge", "Ge", "Ge", "Ge", "Ge", "Ge", "Ge", "Ge", "Ge", "Ge", "Ge", "Sn", "Ge", "Sn", "Ge", "Ge", "Ge", "Ge", "Ge", "Ge", "Ge", "Si", "Si", "Ge", "Ge", "Ge", "Ge", "Ge", "Ge", "Ge", "Ge", "Ge", "Ge", "Ge", "Ge", "Ge", "Si", "Ge", "Si", "Si", "Ge", "Ge", "Si", "Ge", "Si", "Si", "Ge", "Ge", "Ge", "Ge", "Ge", "Ge", "Ge", "Si", "Si", "Ge", "Ge", "Ge", "Ge", "Ge", "Ge", "Ge", "Ge", "Ge", "Ge", "Ge", "Ge", "Ge", "Si", "Ge", "Si", "Si", "Ge", "Ge", "Si", "Ge", "Si", "Si"], "positions_A": [[7.979, 0.052, 1.056], [7.987, 1.447, 3.054], [1.979, 2.831, 3.053], [1.979, 4.2, 1.04], [0.062, 0.13, 5.084], [0.015, 1.431, 7.173], [1.997, 2.856, 7.173], [1.98, 4.207, 5.094], [0.001, 5.613, 1.039], [0.013, 7.032, 3.051], [1.994, 8.491, 3.062], [1.988, 9.978, 1.124], [7.973, 5.637, 5.098], [7.937, 6.958, 7.177], [1.92, 8.58, 7.149], [1.984, 9.989, 4.999], [4.013, 0.032, 1.042], [3.997, 1.452, 3.054], [6.009, 2.815, 3.067], [6.007, 4.185, 1.054], [3.931, 0.109, 5.095], [3.978, 1.428, 7.172], [5.991, 2.833, 7.157], [6.006, 4.185, 5.08], [3.988, 5.536, 1.125], [3.977, 7.027, 3.045], [5.991, 8.402, 2.983], [6.012, 9.895, 1.048], [4.006, 5.562, 5.003], [4.058, 6.947, 7.169], [6.083, 8.476, 7.259], [6.006, 9.884, 5.104], [7.979, 0.052, 9.237], [7.987, 1.447, 11.234], [1.979, 2.831, 11.233], [1.979, 4.2, 9.221], [0.062, 0.13, 13.264], [0.015, 1.431, 15.353], [1.997, 2.856, 15.353], [1.98, 4.207, 13.274], [0.001, 5.613, 9.219], [0.013, 7.032, 11.231], [1.994, 8.491, 11.242], [1.988, 9.978, 9.305], [7.973, 5.637, 13.278], [7.937, 6.958, 15.357], [1.92, 8.58, 15.329], [1.984, 9.989, 13.179], [4.013, 0.032, 9.222], [3.997, 1.452, 11.234], [6.009, 2.815, 11.247], [6.007, 4.185, 9.234], [3.931, 0.109, 13.276], [3.978, 1.428, 15.352], [5.991, 2.833, 15.338], [6.006, 4.185, 13.26], [3.988, 5.536, 9.305], [3.977, 7.027, 11.225], [5.991, 8.402, 11.163], [6.012, 9.895, 9.228], [4.006, 5.562, 13.183], [4.058, 6.947, 15.349], [6.083, 8.476, 15.439], [6.006, 9.884, 13.284], [7.985, 11.296, 17.34], [7.986, 1.424, 19.321], [2.003, 2.855, 19.338], [2.001, 4.302, 17.343], [7.955, 11.266, 21.284], [7.963, 1.453, 23.238], [2.007, 2.861, 23.22], [2.028, 4.275, 21.28], [7.978, 5.653, 17.336], [7.985, 7.039, 19.293], [2.028, 8.428, 19.307], [2.006, 9.887, 17.344], [0.02, 5.621, 21.286], [7.962, 7.068, 23.263], [2.001, 8.451, 23.25], [2.002, 9.88, 21.279], [4.0, 0.001, 17.336], [4.0, 1.417, 19.316], [5.989, 2.838, 19.307], [5.988, 4.272, 17.321], [4.031, 11.272, 21.288], [4.024, 1.448, 23.242], [5.985, 2.846, 23.249], [5.962, 4.249, 21.301], [4.007, 5.673, 17.36], [4.0, 7.017, 19.318], [5.961, 8.443, 19.339], [5.984, 9.858, 17.322], [3.977, 5.645, 21.261], [4.022, 7.046, 23.238], [5.987, 8.467, 23.22], [5.988, 9.851, 21.3], [7.985, 11.296, 25.21], [7.986, 1.424, 27.19], [2.003, 2.855, 27.207], [2.001, 4.302, 25.212], [7.955, 11.266, 29.153], [7.963, 1.453, 31.107], [2.007, 2.861, 31.089], [2.028, 4.275, 29.149], [7.978, 5.653, 25.205], [7.985, 7.039, 27.162], [2.028, 8.428, 27.177], [2.006, 9.887, 25.213], [0.02, 5.621, 29.156], [7.962, 7.068, 31.133], [2.001, 8.451, 31.119], [2.002, 9.88, 29.148], [4.0, 0.001, 25.205], [4.0, 1.417, 27.185], [5.989, 2.838, 27.177], [5.988, 4.272, 25.19], [4.031, 11.272, 29.158], [4.024, 1.448, 31.112], [5.985, 2.846, 31.118], [5.962, 4.249, 29.17], [4.007, 5.673, 25.23], [4.0, 7.017, 27.187], [5.961, 8.443, 27.208], [5.984, 9.858, 25.192], [3.977, 5.645, 29.13], [4.022, 7.046, 31.108], [5.987, 8.467, 31.09], [5.988, 9.851, 29.17]]}, "superlattice_after_relaxing": {"cell_A": [[7.99, 0.0, 0.0], [0.0, 11.3, 0.0], [0.0, 0.0, 32.099]], "symbols": ["Ge", "Ge", "Ge", "Ge", "Ge", "Ge", "Ge", "Ge", "Ge", "Ge", "Ge", "Ge", "Ge", "Ge", "Sn", "Ge", "Ge", "Ge", "Ge", "Ge", "Ge", "Ge", "Ge", "Ge", "Ge", "Ge", "Ge", "Ge", "Ge", "Sn", "Ge", "Sn", "Ge", "Ge", "Ge", "Ge", "Ge", "Ge", "Ge", "Ge", "Ge", "Ge", "Ge", "Ge", "Ge", "Ge", "Sn", "Ge", "Ge", "Ge", "Ge", "Ge", "Ge", "Ge", "Ge", "Ge", "Ge", "Ge", "Ge", "Ge", "Ge", "Sn", "Ge", "Sn", "Ge", "Ge", "Ge", "Ge", "Ge", "Ge", "Ge", "Si", "Si", "Ge", "Ge", "Ge", "Ge", "Ge", "Ge", "Ge", "Ge", "Ge", "Ge", "Ge", "Ge", "Ge", "Si", "Ge", "Si", "Si", "Ge", "Ge", "Si", "Ge", "Si", "Si", "Ge", "Ge", "Ge", "Ge", "Ge", "Ge", "Ge", "Si", "Si", "Ge", "Ge", "Ge", "Ge", "Ge", "Ge", "Ge", "Ge", "Ge", "Ge", "Ge", "Ge", "Ge", "Si", "Ge", "Si", "Si", "Ge", "Ge", "Si", "Ge", "Si", "Si"], "positions_A": [[7.983, -0.015, 1.029], [7.995, 1.445, 2.995], [1.986, 2.858, 3.008], [1.997, 4.253, 0.999], [0.058, 0.156, 5.049], [0.013, 1.437, 7.148], [1.996, 2.861, 7.151], [1.975, 4.202, 5.07], [-0.002, 5.653, 1.032], [0.012, 7.029, 3.059], [1.991, 8.487, 3.031], [2.002, 9.885, 1.026], [7.967, 5.63, 5.089], [7.934, 6.961, 7.155], [1.918, 8.585, 7.102], [1.976, 10.006, 4.955], [4.002, -0.003, 1.064], [3.987, 1.452, 3.043], [6.001, 2.826, 3.014], [5.99, 4.233, 1.014], [3.927, 0.121, 5.083], [3.975, 1.43, 7.156], [5.986, 2.835, 7.133], [6.007, 4.169, 5.049], [3.994, 5.654, 0.977], [3.976, 7.029, 2.996], [5.991, 8.399, 2.943], [5.987, 9.851, 0.973], [4.007, 5.549, 4.948], [4.055, 6.946, 7.118], [6.08, 8.483, 7.218], [6.006, 9.899, 5.058], [7.977, 0.051, 9.204], [7.984, 1.445, 11.203], [1.979, 2.83, 11.206], [1.978, 4.206, 9.197], [0.058, 0.137, 13.241], [0.022, 1.454, 15.319], [2.002, 2.893, 15.33], [1.98, 4.215, 13.24], [-0.001, 5.621, 9.198], [0.01, 7.04, 11.207], [1.991, 8.497, 11.209], [1.986, 9.975, 9.266], [7.971, 5.641, 13.245], [7.94, 6.924, 15.344], [1.914, 8.565, 15.296], [1.979, 9.989, 13.151], [4.009, 0.031, 9.194], [3.997, 1.448, 11.202], [6.005, 2.817, 11.209], [6.002, 4.195, 9.202], [3.93, 0.109, 13.243], [3.975, 1.45, 15.296], [5.989, 2.852, 15.296], [6.005, 4.191, 13.217], [3.985, 5.552, 9.276], [3.977, 7.038, 11.21], [5.991, 8.415, 11.145], [6.008, 9.896, 9.196], [4.007, 5.572, 13.174], [4.052, 6.922, 15.378], [6.087, 8.452, 15.443], [6.006, 9.878, 13.287], [7.984, 11.361, 17.365], [7.981, 1.426, 19.378], [2.0, 2.825, 19.384], [1.986, 4.249, 17.388], [7.955, 11.239, 21.315], [7.963, 1.447, 23.259], [2.007, 2.858, 23.241], [2.033, 4.278, 21.304], [7.982, 5.61, 17.344], [7.986, 7.04, 19.284], [2.031, 8.428, 19.335], [1.995, 9.977, 17.441], [0.025, 5.629, 21.295], [7.965, 7.065, 23.287], [2.005, 8.447, 23.294], [2.006, 9.863, 21.318], [4.014, 0.033, 17.311], [4.015, 1.415, 19.326], [6.001, 2.826, 19.36], [6.003, 4.226, 17.362], [4.035, 11.258, 21.3], [4.027, 1.445, 23.256], [5.988, 2.846, 23.273], [5.961, 4.264, 21.332], [4.002, 5.555, 17.513], [4.001, 7.011, 19.371], [5.962, 8.444, 19.378], [6.011, 9.9, 17.395], [3.976, 5.656, 21.314], [4.023, 7.044, 23.286], [5.988, 8.46, 23.261], [5.988, 9.834, 21.345], [7.986, 11.298, 25.24], [7.988, 1.428, 27.222], [2.003, 2.857, 27.238], [2.003, 4.296, 25.238], [7.952, 11.261, 29.177], [7.958, 1.433, 31.142], [2.005, 2.826, 31.112], [2.03, 4.268, 29.186], [7.981, 5.646, 25.227], [7.987, 7.03, 27.188], [2.031, 8.423, 27.208], [2.008, 9.89, 25.25], [0.022, 5.618, 29.192], [7.961, 7.096, 31.148], [2.005, 8.465, 31.146], [2.003, 9.886, 29.173], [4.005, 0.004, 25.232], [4.003, 1.423, 27.219], [5.992, 2.842, 27.214], [5.991, 4.268, 25.22], [4.035, 11.271, 29.19], [4.029, 1.425, 31.168], [5.987, 2.828, 31.161], [5.961, 4.246, 29.216], [4.008, 5.663, 25.259], [4.0, 7.008, 27.205], [5.961, 8.434, 27.229], [5.987, 9.856, 25.221], [3.977, 5.64, 29.141], [4.024, 7.071, 31.08], [5.986, 8.485, 31.09], [5.989, 9.853, 29.175]]}, "run_times": ["r²SCAN+rVV10 relaxation of a strained layer in VASP, 2 runs (32 atoms): 1,540 to 1,775 s each on 16 vCPUs (AMD EPYC, Intel Xeon).", "r²SCAN and HSE06 levels of a strained layer in VASP, 2 runs (32 atoms): 2,216 to 3,735 s each on 16 vCPUs (AMD EPYC).", "r²SCAN levels of a strained layer, without and with spin–orbit coupling, in VASP, 2 runs (32 atoms): 787 to 1,237 s each on 16 vCPUs (AMD EPYC).", "r²SCAN relaxation of the superlattice in VASP (128 atoms): 2,224 s on 60 vCPUs (Intel Xeon)."]}